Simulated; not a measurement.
{"formula": "Li5TlO4", "space_group": "P4_2/nmc", "property": "point defect", "of": {"defect": "Sn on Tl's site"}, "method": {"name": "DD-RSH-CAM supercell at one k-point, with the atoms held where r²SCAN left them after a search in PBEsol, and corrected for its size", "program": "VASP 6.6.1, with our DFT code for the band gap and the permittivities, and pydefect 0.10.1 for the correction", "known_error": "Seventeen donors' levels were 0.19 eV from measured ones on average, but the six deeper than 0.1 eV were 0.4 off and the worst 1.7."}, "notes": ["Charges from +1 to −1 were calculated, in a supercell of 160 atoms whose images lie 9.4 Å apart. There, at one mean-value k-point, away from Γ, VASP relaxed ten defect structures with PBEsol, and then, with r²SCAN, the best at each charge that the defect held. A relaxation stops, often at its first step in the second functional, once it is predicted to gain under 4 meV more in the first or 8 meV in the second, and that gain is counted. One that runs out of steps may have up to 50 meV left. The size correction (after Kumagai and Oba) uses a static permittivity of 9.1 to 12.4 by axis.", "Only the nearest neighbours are listed, so longer bonds may be left out.", "In our tests on nine oxides of Zn, Cd or main-group metals, DD-RSH-CAM's gap was always wider than the measured one, by 0.7 eV on average. So this gap may be too wide, and levels may lie nearer one edge or both than is given.", "The remaining notes are on the crystal's structure and ground state.", "The gap in r²SCAN is typically 20 to 30% too narrow, by our tests."], "caution": "Some of these results are doubtful; see the notes after them.", "structure": {"origin_choice": 2, "cell": {"a": 13.197, "c": 4.707}, "sites": [["Li", "2a", 0.75, 0.25, 0.75], ["Li", "2b", 0.75, 0.25, 0.25], ["Li", "4d", 0.25, 0.25, 0.1543], ["Li", "8f", -0.0113, 0.0113, 0.25], ["Li", "8f", 0.1204, 0.8796, 0.25], ["Li", "16h", 0.11, 0.1413, 0.6849], ["Tl", "8g", 0.25, 0.5231, 0.7113], ["O", "8g", 0.25, 0.1338, 0.9117], ["O", "8g", 0.25, 0.6359, 0.0238], ["O", "16h", 0.0101, 0.1143, 0.9699]], "relaxed_in": "r²SCAN", "starting_structure": "a measured one from the Crystallography Open Database"}, "values": {"host_band_gap_eV": 4.88, "stable_charges": [1, 0], "further_charges_may_be_stable": true, "transition_levels": [{"charges": "+1/0", "above_valence_band_eV": null, "below_conduction_band_eV": null}]}, "ground_state": {"method": "r²SCAN", "program": "our DFT code", "energy_above_hull_meV_per_atom": 0, "magnetic_order": "none"}, "notes_on_the_results": {"notes": ["VASP then ran DD-RSH-CAM on two of the defect's structures and on the perfect cell, with the atoms held. Those are the states that were stable in r²SCAN or might become so, and the hybrid hasn't tested any other charge. The valence-band top is the perfect cell's highest level, moved by r²SCAN's step from its k-point to the true top, and the gap of 4.9 eV is DD-RSH-CAM's by our DFT code. These values leave out spin–orbit coupling, which hardly changes the ground state's gap. DD-RSH-CAM's share of exact exchange falls from 100% at short range to 27% at long range, which is the inverse of the crystal's electronic permittivity, and is half way between at 0.4 Å.", "As the Fermi level rises through the gap, the defect's charge goes from +1 to 0. (+1/0) isn't settled: at a charge of 0, the study in r²SCAN, with self-interaction taken out, traps its electron, and the hybrid binds it less than that study does, and by under 0.6 eV if at all, on a structure from that study. It isn't known whether the defect can turn negative.", "Counting from the valence-band top, the study from r²SCAN's energies, in HSE06's gap of 3.3 eV, has (+1/0) at 2.94 eV. That puts (+1/0) 0.36 eV below HSE06's conduction-band bottom. That study's energy at a charge of 0 isn't plain r²SCAN's, whose self-interaction tends to spread a carrier. The trapped electron's energy is taken from its orbital, as calculated in the same structure without that carrier. Not all of that study's levels are settled.", "At a charge of +1, it has 4 O at 1.96 to 2.03 Å, where Tl had 4 O at 2.09 to 2.28 Å.", "With self-interaction taken out, the study in r²SCAN traps an electron 0.36 eV from the conduction-band bottom, at a charge of 0. Methods can differ by half an eV or more on such a carrier, even on one structure.", "At a charge of −1 the extra electrons spread widely from each of the search's usual starting structures that settled in PBEsol, whose conduction band lies too low. So four distorted starting structures were relaxed again at a k-point where that band lies 0.53 eV higher. None gave a settled structure with those electrons localised in the gap. A DX centre isn't ruled out.", "These further numbers aren't settled. A state at a charge of 0 isn't counted, since a carrier is bound less than in r²SCAN with its self-interaction taken out. If it is counted, then by DD-RSH-CAM's own states, at +1 and 0, (+1/0) lies 0.22 eV below the conduction-band bottom.", "No starting structure put a second electron into the first one's distortion, so a state with two may lie lower than any here, which would deepen its level or add one."]}, "run_times": {"this_property": ["Our DFT code, r²SCAN DFPT permittivity and Born charges with their ground state (80 atoms, 16 k-points, further k-points of its own for the field's response): 77 s on 16 vCPUs (Intel Xeon).", "Our DFT code, RPA@r²SCAN dielectric matrix at one q-point with its ground state (80 atoms, 2 k-points, 3,420 empty bands, 100 eV screening cutoff): 8.5 min on 16 vCPUs (Intel Xeon).", "Our DFT code, DD-RSH-CAM single point (80 atoms, 12 k-points): 3.8 min on 32 vCPUs (Intel Xeon).", "Our DFT code, DD-RSH-CAM's screened stand-in single point with band energies (80 atoms, 12 k-points, bands at 2 k-points): 6.3 min on 32 vCPUs (Intel Xeon).", "Our DFT code, HSE06 single point with band energies (80 atoms, 12 k-points, bands at 2 k-points): 6.7 min on 32 vCPUs (Intel Xeon).", "Our DFT code, r²SCAN single point with band energies (80 atoms, 32 k-points, bands at 4 k-points): 31 s on 16 vCPUs (Intel Xeon).", "Our DFT code, r²SCAN DFPT Γ-point phonons, permittivity and Born charges with their ground state (80 atoms, 16 k-points, further k-points of its own for the field's response): 6.9 min on 16 vCPUs (Intel Xeon).", "pydefect, finite-size charge corrections, 15 runs: 3 to 20 s each on 4 vCPUs, summing to 89 s.", "Its runs, timed or not, include those on the perfect crystal, and the semilocal search for the defect's structures."]}}